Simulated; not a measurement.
{"material": "amorphous SiO₂/largely crystalline HfO₂ with an oxide layer of 75% Ba and 25% Ge", "family": "dipole layers between amorphous silica and largely crystalline hafnia", "design": {"dopant": "Ba", "codopant": "Ge", "share": 25}, "added_cations_1e14_per_cm2": {"Ba": 5.44, "Ge": 1.81}, "method": "Learned potentials made this structure. NEP89 quenched the two films, and PET-MAD relaxed them, and then, with every mass set to 25 u, melted the middle of the stack at 5000 K, held it at 3200 K for 4.5 ps, cooled it to 1400 K in 9 ps and then to 100 K, and relaxed it. r²SCAN at 500 eV (PAW, Γ point, dipole correction) then relaxed it for up to 12 steps, towards 0.12 eV/Å. Atoms tagged 0 stayed where the potentials put them, and those tagged 2 moved as one body. The undoped stacks' and crystalline oxides' values were calculated beforehand in the DFT code, with the same PAW files. A threshold shift is the vacuum step of a blank, which is the same stack with a layer of HfO₂, less this stack's.", "check_against_measurements": "This method missed its check: for six elements, differences between mean shifts were 0.32 V off, where 0.25 was allowed and predicting no change gives 0.44. That supports a large change's direction, and not its size. The other quantities are unchecked. No measured shift was compared for Ba. No measured shift was compared for Ge.", "limits": "There is no silicon channel, gate metal or fixed charge, and the layer was put at the interface by hand. The potentials have no explicit long-range electrostatics. PET-MAD's energies favour large dipoles more than r²SCAN's do, so it probably exaggerates differences between layers. The slab's free faces can set its gap. The melt's height is fixed by an assumed volume for each oxide, which the added thickness mostly repeats.", "note": "This is one small glass. Its step scatters from glass to glass by 0.6 to 1.2 V, depending on the layer, so only the mean of many is a prediction. A state's shares are as the DFT code divides it among the atoms, and another division would give other shares.", "zero_of_the_shifts": "The blank only adds HfO₂ to HfO₂, which should shift nothing, yet its vacuum step lies 0.26 ± 0.05 V from that of the stack with no layer, for an unknown cause. So the zero of these shifts is unsure by about that much, and those from the blank were mostly more negative than the measured ones.", "threshold_shift_of_all_cells_V": {"mean": -1.152, "standard_error": 0.093, "cells": 126, "mean_from_the_stack_with_no_layer": -0.889}, "r2SCAN": {"vacuum_step_hafnia_less_silica_eV": -0.996, "slab_gap_eV": 3.785, "highest_filled_state_shares": {"O": 0.95, "Si": 0.01, "Hf": 0.03, "Ba": 0.02, "Ge": 0.0}, "lowest_empty_state_shares": {"O": 0.39, "Si": 0.0, "Hf": 0.61, "Ba": 0.0, "Ge": 0.0}, "threshold_shift_V": 0.2, "largest_force_left_eV_per_angstrom": 0.108, "dopants": {"Ba": {"effective_coordination_number": 6.27, "oxygen_bond_angstrom": 2.718, "share_of_its_oxygens_on_Si": 0.3, "share_of_its_oxygens_on_Hf": 0.67}, "Ge": {"effective_coordination_number": 3.91, "oxygen_bond_angstrom": 1.759, "share_of_its_oxygens_on_Si": 0.0, "share_of_its_oxygens_on_Hf": 0.62}}, "Si_O_Si_bridges": 46, "oxygens_on_one_Si": 4, "O_O_bonds": 0}, "structure_from_the_learned_potentials": {"cell_angstrom": [10.5, 10.5, 29.0], "elements": "O Si O O Si O O O Si O O O Si Si O O Si O O Si Si Si O O O O O O O Si Si O O Si O Si Si O Si O O O O O O O Si O O Si O Si O Si O Si O O O Si O O O Si O O Si Si O O O O O O Hf O O Hf O Hf O Hf O O Hf O O O O O O Hf O O Hf Hf O O Hf O Hf O O O O O O Hf Hf Hf O Hf O Hf Hf O Hf O O O O Hf O O O Hf Hf O O Hf O O O Hf O O Hf O O O Hf O O O O Ba O Ge O Ba Ba O Ba Ba O O Ba O O O Ge O", "tags": "111010011110011110000000011011011100110100001000111110100110100100001011222122221211212122112121111122112111112221121122112212211222121112221221111111111111111111", "positions_angstrom": [[9.221, 5.486, 11.971], [9.731, 10.142, 11.878], [5.955, 6.126, 8.979], [5.727, 4.44, 7.13], [4.862, 8.701, 11.236], [9.86, 3.636, 5.731], [4.069, 10.345, 7.469], [8.04, 7.561, 10.509], [0.75, 2.021, 11.642], [6.817, 3.767, 9.436], [5.179, 7.698, 12.392], [3.89, 1.062, 5.127], [5.192, 7.603, 5.915], [6.048, 0.879, 10.602], [0.695, 5.308, 10.031], [3.149, 5.881, 9.092], [1.575, 6.363, 9.149], [2.062, 2.992, 5.479], [9.553, 6.292, 5.888], [6.739, 4.906, 8.288], [4.602, 10.347, 5.924], [10.162, 10.208, 6.356], [0.714, 2.523, 7.667], [4.682, 3.587, 5.042], [3.867, 2.398, 7.385], [7.009, 5.402, 16.493], [2.263, 1.602, 12.088], [0.279, 1.008, 5.559], [8.756, 2.015, 8.663], [8.528, 8.669, 9.307], [3.622, 2.554, 5.766], [1.485, 7.772, 9.965], [4.867, 1.479, 11.607], [8.745, 7.078, 11.943], [6.201, 0.14, 6.091], [4.479, 6.776, 8.758], [1.226, 8.171, 11.56], [0.631, 1.715, 10.056], [4.22, 1.172, 8.411], [3.195, 1.075, 9.655], [7.399, 4.626, 5.154], [4.439, 8.884, 5.217], [8.222, 4.952, 7.602], [5.248, 6.187, 5.12], [5.697, 1.23, 9.063], [1.017, 6.368, 7.596], [5.783, 4.693, 5.538], [9.318, 7.638, 8.224], [10.198, 7.726, 11.892], [10.24, 4.591, 11.101], [3.588, 9.742, 11.561], [3.383, 0.807, 11.25], [9.97, 1.256, 12.254], [8.778, 4.847, 6.055], [6.105, 9.808, 10.943], [7.301, 9.563, 6.594], [8.658, 9.953, 5.815], [0.676, 3.62, 12.03], [0.86, 9.764, 11.787], [10.303, 7.266, 6.98], [7.388, 1.706, 10.953], [10.142, 0.188, 7.911], [4.367, 7.405, 7.285], [7.999, 2.767, 9.855], [7.586, 9.566, 8.197], [0.325, 8.695, 6.326], [10.347, 1.604, 8.678], [0.586, 2.57, 6.051], [9.198, 3.588, 10.466], [6.732, 8.081, 6.192], [9.182, 9.816, 10.317], [4.482, 8.009, 9.813], [8.781, 9.366, 21.943], [5.282, 6.644, 22.142], [1.782, 8.118, 23.528], [5.712, 2.113, 19.396], [3.524, 1.722, 23.952], [0.028, 0.281, 22.422], [5.275, 4.114, 21.946], [0.028, 5.53, 22.429], [4.436, 7.611, 16.723], [5.284, 8.117, 23.533], [2.392, 4.702, 17.901], [3.284, 8.104, 19.624], [7.03, 0.28, 22.429], [5.61, 7.332, 19.138], [7.028, 1.719, 23.957], [9.06, 5.171, 18.19], [0.032, 9.413, 23.895], [1.78, 6.643, 22.14], [6.303, 1.937, 16.651], [9.115, 3.918, 19.767], [1.778, 1.394, 22.136], [8.598, 10.32, 18.124], [8.776, 2.866, 23.533], [1.73, 9.488, 19.704], [3.561, 10.496, 20.286], [6.945, 9.14, 15.701], [5.024, 3.843, 19.907], [1.703, 7.108, 17.724], [1.776, 2.865, 23.529], [7.035, 9.413, 23.905], [2.384, 5.837, 15.123], [5.473, 9.964, 17.998], [3.531, 6.974, 23.952], [3.298, 2.84, 19.863], [3.514, 5.438, 20.252], [3.594, 6.567, 18.354], [7.02, 1.069, 18.365], [5.8, 3.822, 16.146], [0.028, 1.719, 23.953], [3.53, 5.53, 22.427], [8.781, 6.644, 22.141], [1.796, 4.108, 19.803], [10.227, 6.848, 18.066], [8.778, 1.396, 22.14], [8.734, 8.641, 14.907], [0.13, 8.185, 19.54], [3.534, 9.416, 23.904], [0.033, 6.971, 23.956], [9.654, 7.215, 16.149], [8.919, 9.331, 19.783], [5.287, 9.364, 21.947], [5.28, 1.392, 22.143], [4.339, 10.18, 15.439], [8.783, 8.117, 23.53], [7.029, 5.529, 22.43], [0.122, 5.37, 20.283], [6.531, 3.577, 14.394], [3.529, 0.28, 22.426], [7.019, 4.162, 23.907], [1.786, 9.365, 21.942], [10.149, 9.834, 15.353], [5.276, 2.868, 23.532], [6.98, 10.245, 20.228], [0.006, 0.067, 20.329], [5.076, 9.153, 19.872], [8.77, 4.116, 21.949], [7.033, 6.97, 23.958], [1.776, 4.114, 21.946], [7.03, 6.068, 18.396], [0.021, 4.162, 23.903], [3.525, 4.165, 23.904], [7.072, 4.936, 20.123], [8.312, 2.518, 18.638], [6.385, 0.964, 14.041], [2.191, 7.487, 12.6], [2.235, 4.424, 16.095], [8.672, 9.708, 13.017], [10.402, 1.325, 17.132], [1.967, 8.454, 15.368], [0.799, 3.488, 15.9], [3.599, 1.422, 17.644], [3.884, 5.707, 13.022], [8.32, 7.607, 18.776], [0.315, 2.891, 19.405], [9.01, 4.888, 14.821], [3.812, 3.567, 15.824], [1.782, 10.258, 17.934], [8.191, 7.166, 13.461], [5.3, 9.108, 16.388], [5.137, 4.876, 18.15]]}, "structure_after_r2SCAN": {"cell_angstrom": [10.5, 10.5, 29.0], "elements": "O Si O O Si O O O Si O O O Si Si O O Si O O Si Si Si O O O O O O O Si Si O O Si O Si Si O Si O O O O O O O Si O O Si O Si O Si O Si O O O Si O O O Si O O Si Si O O O O O O Hf O O Hf O Hf O Hf O O Hf O O O O O O Hf O O Hf Hf O O Hf O Hf O O O O O O Hf Hf Hf O Hf O Hf Hf O Hf O O O O Hf O O O Hf Hf O O Hf O O O Hf O O Hf O O O Hf O O O O Ba O Ge O Ba Ba O Ba Ba O O Ba O O O Ge O", "tags": "111010011110011110000000011011011100110100001000111110100110100100001011222122221211212122112121111122112111112221121122112212211222121112221221111111111111111111", "positions_angstrom": [[9.096, 5.429, 11.716], [9.814, 10.11, 11.789], [5.963, 6.134, 8.97], [5.727, 4.44, 7.13], [4.903, 8.748, 11.229], [9.86, 3.636, 5.731], [4.069, 10.345, 7.469], [8.06, 7.626, 10.472], [0.764, 2.022, 11.63], [6.836, 3.787, 9.448], [5.336, 7.832, 12.417], [3.89, 1.062, 5.127], [5.192, 7.603, 5.915], [6.067, 0.927, 10.52], [0.782, 5.295, 10.008], [3.179, 5.845, 9.061], [1.616, 6.354, 9.106], [2.062, 2.992, 5.479], [9.553, 6.292, 5.888], [6.739, 4.906, 8.288], [4.602, 10.347, 5.924], [10.162, 10.208, 6.356], [0.714, 2.523, 7.667], [4.682, 3.587, 5.042], [3.867, 2.398, 7.385], [7.23, 5.354, 15.936], [2.279, 1.62, 12.073], [0.279, 1.008, 5.559], [8.731, 1.971, 8.571], [8.556, 8.696, 9.276], [3.622, 2.554, 5.766], [1.51, 7.812, 9.796], [4.903, 1.549, 11.523], [8.811, 7.059, 11.836], [6.201, 0.14, 6.091], [4.479, 6.776, 8.758], [1.31, 8.108, 11.412], [0.644, 1.668, 10.051], [4.22, 1.172, 8.411], [3.202, 1.083, 9.648], [7.399, 4.626, 5.154], [4.439, 8.884, 5.217], [8.222, 4.952, 7.602], [5.248, 6.187, 5.12], [5.717, 1.284, 8.99], [1.017, 6.368, 7.596], [5.783, 4.693, 5.538], [9.318, 7.638, 8.224], [10.35, 7.508, 11.785], [10.243, 4.58, 10.988], [3.648, 9.794, 11.562], [3.424, 0.848, 11.244], [10.02, 1.201, 12.251], [8.778, 4.847, 6.055], [6.12, 9.857, 10.843], [7.301, 9.563, 6.594], [8.658, 9.953, 5.815], [0.604, 3.616, 12.002], [0.909, 9.676, 11.714], [10.303, 7.266, 6.98], [7.436, 1.705, 10.88], [10.142, 0.188, 7.911], [4.367, 7.405, 7.285], [8.028, 2.76, 9.773], [7.586, 9.566, 8.197], [0.325, 8.695, 6.326], [10.347, 1.604, 8.678], [0.586, 2.57, 6.051], [9.32, 3.536, 10.245], [6.732, 8.081, 6.192], [9.274, 9.834, 10.231], [4.486, 7.977, 9.85], [9.038, 9.254, 21.352], [5.539, 6.531, 21.551], [2.04, 8.005, 22.937], [5.986, 1.988, 18.84], [3.781, 1.609, 23.361], [0.286, 0.169, 21.831], [5.532, 4.002, 21.354], [0.286, 5.418, 21.838], [4.604, 7.487, 16.161], [5.541, 8.004, 22.941], [2.623, 4.587, 17.339], [3.574, 7.971, 19.131], [7.287, 0.167, 21.838], [5.872, 7.245, 18.519], [7.285, 1.607, 23.366], [9.267, 4.973, 17.603], [0.289, 9.3, 23.304], [2.037, 6.53, 21.549], [6.536, 1.847, 16.115], [9.344, 3.757, 19.183], [2.036, 1.281, 21.545], [8.81, 10.124, 17.501], [9.033, 2.754, 22.942], [2.004, 9.336, 19.126], [3.802, 10.388, 19.705], [7.119, 9.079, 15.354], [5.3, 3.71, 19.329], [1.972, 7.029, 17.324], [2.033, 2.753, 22.938], [7.292, 9.3, 23.314], [2.445, 5.732, 14.608], [5.629, 9.887, 17.468], [3.789, 6.861, 23.361], [3.562, 2.718, 19.266], [3.773, 5.308, 19.684], [3.859, 6.445, 17.832], [7.251, 0.914, 17.793], [6.067, 3.743, 15.576], [0.286, 1.606, 23.362], [3.787, 5.418, 21.836], [9.038, 6.531, 21.55], [2.068, 3.963, 19.232], [10.544, 6.624, 17.772], [9.036, 1.284, 21.549], [8.948, 8.518, 14.751], [0.385, 8.06, 19.128], [3.791, 9.303, 23.312], [0.29, 6.858, 23.365], [9.949, 7.102, 15.85], [9.178, 9.223, 19.214], [5.544, 9.251, 21.356], [5.537, 1.28, 21.552], [4.511, 10.1, 14.942], [9.04, 8.004, 22.939], [7.286, 5.416, 21.839], [0.366, 5.292, 19.632], [6.826, 3.481, 13.867], [3.786, 0.167, 21.835], [7.277, 4.049, 23.315], [2.043, 9.252, 21.351], [10.394, 9.744, 14.918], [5.533, 2.755, 22.94], [7.248, 10.14, 19.648], [0.268, -0.032, 19.716], [5.317, 9.046, 19.312], [9.028, 4.003, 21.357], [7.291, 6.857, 23.366], [2.034, 4.002, 21.355], [7.288, 5.964, 17.842], [0.279, 4.049, 23.312], [3.782, 4.052, 23.312], [7.316, 4.812, 19.559], [8.578, 2.327, 18.092], [6.677, 0.782, 13.674], [2.408, 7.435, 12.303], [2.464, 4.296, 15.544], [8.726, 9.558, 12.819], [10.661, 1.178, 16.636], [2.149, 8.383, 14.951], [1.105, 3.255, 15.376], [3.829, 1.337, 17.037], [4.189, 5.678, 12.744], [8.612, 7.431, 18.338], [0.567, 2.779, 18.861], [9.359, 4.803, 14.527], [4.083, 3.559, 15.2], [2.063, 10.104, 17.354], [8.334, 7.081, 13.37], [5.445, 8.998, 15.877], [5.388, 4.75, 17.587]]}, "run_times": ["melt and quench of 2 cells with the learned potential PET-MAD, 64 runs (162 atoms): 2,371 to 5,927 s each on 4 vCPUs (AMD EPYC, Intel Xeon).", "r²SCAN relaxation, 126 runs (162 atoms): 121 to 983 s each on 16 vCPUs (AMD EPYC, Intel Xeon).", "HSE06 single point, 4 runs (162 atoms): 377 to 1,024 s each on 16 vCPUs (AMD EPYC, Intel Xeon).", "r²SCAN relaxation (162 atoms): 635 s on 16 vCPUs (AMD EPYC)."]}